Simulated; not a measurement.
{"formula": "NaTl4In3Br8", "space_group": "R-3m", "property": "refractive index and optical absorption", "method": {"name": "r²SCAN+rVV10 by independent particles, moved to HSE06's gap, without excitons, local fields, phonons or spin–orbit coupling", "program": "dft", "known_error": "In our tests on 54 crystals with direct gaps over 1.2 eV, it missed the refractive index measured below the gap by 3% on average, while Abbe numbers were about a quarter too high, and absorption near the edge was often only half the measured."}, "notes": ["If p, d or f levels of Tl form a band edge, spin–orbit coupling mixes them, which can brighten a weak or forbidden transition, though not one that parity forbids.", "The onsets share the error of HSE06's gap. In our tests on 150 semiconductors to which it gave 1 to 4 eV, HSE06 missed the measured gap by 0.3 eV on average, and was up to about 1 eV too narrow in ionic ones.", "In our tests on five halides of Tl or Pb, HSE06's gap with the coupling was 0.4 to 1.0 eV narrower than the measured one.", "The remaining notes are on the crystal's structure and ground state.", "Without spin–orbit coupling, the gap in r²SCAN+rVV10 of a halide of Tl or Pb is typically about 10% too narrow.", "With spin–orbit coupling a gap in r²SCAN+rVV10 is usually too narrow, so it needn't be nearer the real one than the gap without."], "caution": "Some of these results are doubtful; see the notes after them.", "structure": {"cell": {"a": 9.23, "c": 22.459}, "sites": [["Na", "3a", 0, 0, 0], ["Tl", "3b", 0, 0, 0.5], ["Tl", "9d", 0.5, 0, 0.5], ["In", "9e", 0.5, 0, 0], ["Br", "6c", 0, 0, 0.251], ["Br", "18h", 0.1589, 0.8411, 0.0786]], "relaxed_in": "r²SCAN+rVV10", "starting_structure": "a calculated one from the Alexandria database"}, "values": {"refractive_index_at_long_wavelengths": 2.27, "electronic_permittivity": 5.14, "refractive_index_at_589_nm": 2.55, "refractive_index_at_589_nm_by_polarisation": {"across c": 2.55, "along c": 2.54}, "birefringence_at_long_wavelengths": 0.003, "birefringence_at_589_nm": 0.003, "abbe_number": null, "onset_of_direct_absorption_at_1_per_μm_eV": 2.12, "onset_above_band_gap_eV": 0.15, "onset_of_direct_absorption_at_10_per_μm_eV": 3.1, "direct_absorption_at_589_nm_per_μm": 0.81, "efficiency_of_an_ideal_solar_cell_0.5_μm_thick_by_direct_absorption_percent": 19.4}, "ground_state": {"method": "r²SCAN+rVV10", "program": "dft", "energy_above_hull_meV_per_atom": 56, "magnetic_order": "none"}, "notes_on_the_results": {"notes": ["Every transition is moved up by 0.39 eV, which makes the least direct gap 1.97 eV, as in HSE06. That is also its band gap. The calculated cell is nearly 4 copies of a smaller one, whose bands it folds together, so the least direct gap here may be an indirect gap of that smaller cell.", "The transition across r²SCAN+rVV10's least direct gap, at Γ in this cell's folded zone, is weak: its Kane energy 2|p|²/m is 0.91 eV, as a mean over polarisations (1.4 across c and 0.00 along c). That is summed over the 2 transitions within about 0.03 eV of the lowest. The first transition at that point whose mean Kane energy is 1 eV or more lies 0.15 eV higher.", "Up to 9 eV, the mean ε₂, smoothed by 0.1 eV, has peaks of 3.1 at 3.6 eV, 10 at 5.3 eV and 5.4 at 6.9 eV.", "Light of 589 nm lies above the direct gap, so the index there is the real part of a complex one, which we haven't tested and which can change fast with the wavelength. The mean index rises by 0.1354 from 656 to 486 nm, for an Abbe number of 11.4, which doesn't count, since the crystal absorbs at or near those wavelengths.", "Sunlight (AM1.5G) offers 15.2 mA/cm² above the band gap of 1.97 eV, of which a film 500 nm thick on a mirror, with no reflection at its front, absorbs 12.7. With only the radiative loss of a perfect absorber with that gap, a film's efficiency would be 19.4%.", "Spin–orbit coupling, which is left out, narrows the band gap by 0.12 eV, and may move the onsets by as much."]}, "run_times": {"this_property": ["HSE06 single point (16 atoms, 16 k-points): 19 s on 16 vCPUs (Intel Xeon).", "r²SCAN+rVV10 single point with independent-particle optics (16 atoms, 3×3×3 k-mesh, 173 bands, k·p interpolation between the k-points): 2.0 min on 4 vCPUs (Intel Xeon).", "r²SCAN+rVV10 single point with independent-particle optics (16 atoms, 3×3×3 k-mesh, 1 k-point for the optics, 33 empty bands): 44 s on 4 vCPUs (Intel Xeon).", "Together these used 16 vCPU-minutes."]}}